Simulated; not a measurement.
{"formula": "LiZnAlF6", "space_group": "P-31c", "property": "elastic stiffness", "method": {"name": "r²SCAN, from the stresses under strains of about 1% with the atoms relaxed, at 0 K", "program": "dft", "known_error": "In our tests of r²SCAN on semiconductors and insulators without moments, the bulk modulus was typically 6% from the measured one (167 crystals), and the shear modulus 4%, mostly too high (57)."}, "notes": ["The constants are the independent ones, in Voigt's notation, with x along a and y in the plane of a and b.", "The first three moduli are a polycrystal's, as Hill's means of Reuss's and Voigt's bounds, and they give the sound speeds and the Debye temperature. The hydrostatic bulk modulus is a single crystal's, in the limit of zero pressure. The minimum conductivity is Cahill's estimate of what vibrations alone would carry in the same solid fully disordered, at high temperature, and isn't the crystal's.", "An elastically stable crystal can still have unstable vibrations.", "The remaining notes are on the crystal's structure and ground state.", "The gap of a halide in r²SCAN is typically 25 to 35% too narrow, by our tests."], "structure": {"cell": {"a": 5.014, "c": 8.732}, "sites": [["Li", "2b", 0, 0, 0], ["Zn", "2c", "1/3", "2/3", 0.25], ["Al", "2d", "2/3", "1/3", 0.25], ["F", "12i", 0.0325, 0.367, 0.6343]], "relaxed_in": "r²SCAN", "starting_structure": "a calculated one from the Alexandria database"}, "values": {"bulk_modulus_GPa": 59.1, "shear_modulus_GPa": 30.0, "young_modulus_GPa": 76.9, "poisson_ratio": 0.28, "elastically_stable": true, "elastic_constants_GPa": {"C11": 136, "C12": 64.1, "C13": 25.0, "C33": 73.9, "C44": 23.4, "C15": -6.9}, "density_g_per_cm3": 3.73, "hydrostatic_bulk_modulus_GPa": 54.6, "bulk_modulus_bounds_GPa": [54.6, 63.7], "shear_modulus_bounds_GPa": [28.0, 31.9], "universal_anisotropy_index": 0.86, "bulk_over_shear_modulus": 1.97, "young_moduli_along_x_y_z_GPa": [98.5, 98.5, 67.6], "linear_compressibilities_along_x_y_z_per_TPa": [3.62, 3.62, 11.1], "longitudinal_sound_speed_km_per_s": 5.16, "transverse_sound_speed_km_per_s": 2.84, "mean_sound_speed_km_per_s": 3.16, "debye_temperature_K": 429, "minimum_lattice_thermal_conductivity_W_per_m_K": 1.3}, "ground_state": {"method": "r²SCAN", "program": "dft", "energy_above_hull_meV_per_atom": 45, "magnetic_order": "none"}, "notes_on_the_results": {"notes": ["The remaining notes are on the crystal's structure and ground state.", "The crystal lies 45 meV per atom above another structure of this formula, one built by analogy with a form of LiMgAlF₆, in space group P321."]}, "run_times": {"this_property": ["r²SCAN relaxation in a fixed cell for the elastic constants, 5 runs (18 atoms, 144 k-points): from 4 s (1 step) to 22 s (4 steps) on 16 vCPUs, summing to 78 s."]}}